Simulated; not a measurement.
{"formula": "BaSr14La", "space_group": "P4/mmm", "property": "Bader charges", "method": {"name": "r²SCAN, with Bader's analysis of the density", "program": "our DFT code", "known_error": "In our tests on over 100 crystals, our DFT code's and VASP's mean charges of an element differed by 0.01 e in the median, and by about 0.3 e at most, in perchlorates, where our DFT code's match a calculation with all the electrons."}, "notes": ["Sites are numbered by element in the order of the structure's list, and are given only where an element's atoms differ by 0.05 e or more.", "A Bader charge is not an oxidation state: in a salt it's usually smaller, and in an alloy it also counts how the atoms share the space.", "Our own script averages the atoms' charges, and gives any maximum of the density on a bond between two like atoms of a non-metal or metalloid to those atoms."], "caution": "Some of these results are doubtful; see the notes after them.", "structure": {"cell": {"a": 9.623, "c": 9.607}, "sites": [["Ba", "1a", 0, 0, 0], ["Sr", "1b", 0, 0, 0.5], ["Sr", "1d", 0.5, 0.5, 0.5], ["Sr", "2e", 0, 0.5, 0.5], ["Sr", "2f", 0, 0.5, 0], ["Sr", "8r", 0.2566, 0.2566, 0.2489], ["La", "1c", 0.5, 0.5, 0]], "relaxed_in": "r²SCAN", "starting_structure": "a calculated one from the Alexandria database"}, "values": {"mean_charges_e": null}, "ground_state": {"method": "r²SCAN", "program": "our DFT code", "energy_above_hull_meV_per_atom": 31, "magnetic_order": "ferromagnetic", "kind_of_order_is_decided_in_this_method": false}, "notes_on_the_results": {"notes": ["A run for this analysis departs from the ground state's: a moment differs by 0.36 μB. So one of the two isn't converged, or they are in different states. For that reason its figures, which follow, don't count as the crystal's values.", "Bader charges, in e, as each element's mean: Ba +0.33, Sr +0.19 and La −3.03.", "Where an element's atoms differ, their charges by site are: Sr1 +0.14, Sr2 +0.33, Sr3 −0.08, Sr4 +0.43 and Sr5 +0.19.", "The atoms' regions have mean volumes, in Å³, of: Ba 53.5, Sr 51.2 and La 119.7.", "The remaining notes are on the crystal's structure and ground state.", "The crystal's relaxation moved far from the starting structure.", "The magnetic order is undecided, since the orders that were compared may have ended in different structures or states. DFT often gives a metal weak moments that the real one lacks, so this one's may not be real."]}, "run_times": {"this_property": ["Our DFT code, r²SCAN single point with Bader charges, 2 runs (16 atoms, 250 k-points, spin-polarised): 5.4 to 9.2 min each on 16 vCPUs (AMD EPYC)."]}}